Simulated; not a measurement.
{"formula": "ZnBeGe2N4", "space_group": "I-4", "property": "surface energy and band edges", "of": {"face": "(0 0 1)", "terminations": ["ZnGe, with 2 N at 1.16 Å beneath it as cut", "2 N, with BeGe at 1.00 Å beneath it as cut"]}, "method": {"name": "r²SCAN on a slab", "program": "dft"}, "notes": ["The cut breaks 10.6 Ge–N (1.86 Å) and 10.6 Zn–N (2.00 Å) bonds per nm², for the two new faces together.", "The slab's two sides differ, so its energy and stress are their means, and any pair of numbers is in the order of the terminations.", "The slab is bare and stoichiometric. A learned potential (PET-OMat) chose its cut.", "The remaining notes are on the crystal's structure and ground state.", "The gap in r²SCAN is typically 20 to 30% too narrow, by our tests."], "caution": "Some of these results are doubtful; see the notes after them.", "values": {"mean_surface_energy_J_per_m2": null, "ionisation_energy_eV": null, "electron_affinity_eV": null}, "structure": {"cell": {"a": 4.352, "c": 8.648}, "sites": [["Zn", "2a", 0, 0, 0], ["Be", "2c", 0, 0.5, 0.25], ["Ge", "2b", 0, 0, 0.5], ["Ge", "2d", 0, 0.5, 0.75], ["N", "8g", 0.2286, 0.2429, 0.3658]], "relaxed_in": "r²SCAN", "starting_structure": "a calculated one from the Open Quantum Materials Database", "slab": {"atoms": 80, "thickness_A": 21.6, "surface_cell": {"a": 4.35, "b": 8.7, "gamma": 90.0}}}, "ground_state": {"method": "r²SCAN", "program": "dft", "energy_above_hull_meV_per_atom": 38, "magnetic_order": "none"}, "notes_on_the_results": {"notes": ["As cut, the slab has an electric field inside, from a polar cut or from charge that passes between its sides, and it wasn't relaxed. Another termination of this face needn't have one. Such a field tilts a slab's levels, and makes its energy depend on its thickness. So its figures are unreliable, and none is given as a value."], "on_the_method": {"known_error": "None applies, since it gives no value."}}, "run_times": {"this_property": ["The learned potential PET-OMat, first guess at the structure, which DFT may not use (8 atoms): 13 s on 4 vCPUs (Intel Xeon).", "The learned potential PET-OMat, screening and relaxations of candidate slabs, 4 runs (at most 128 atoms): from 87 s (1 face) to 10 min (14 faces) on 16 vCPUs, summing to 17 min.", "r²SCAN single point, 16 runs: from 22 s (48 atoms, 16 k-points, cell with vacuum) to 4.7 min (80 atoms, 77 k-points, cell with vacuum) on 16 vCPUs, summing to 25 min.", "r²SCAN single point, 8 runs: from 6 s (8 atoms, 128 k-points) to 84 s (32 atoms, 16 k-points, cell with vacuum) on 4 vCPUs, summing to 4.2 min.", "r²SCAN relaxation in a fixed cell, 5 runs (cell with vacuum): from 14 s (32 atoms, 16 k-points, 5 steps) to 3.9 min (80 atoms, 35 k-points, 5 steps) on 16 vCPUs (AMD EPYC), summing to 6.9 min.", "r²SCAN single point with band energies (48 atoms, 16 k-points, bands at 38 k-points, cell with vacuum): 63 s on 16 vCPUs (AMD EPYC).", "r²SCAN single point with band energies, 2 runs (8 atoms, bands at 1 k-point): 6 s (128 k-points) and 7 s (75 k-points) on 4 vCPUs (AMD EPYC).", "HSE06 single point (8 atoms, 128 k-points): 5 s on 16 vCPUs (AMD EPYC).", "HSE06 single point, 2 runs (cell with vacuum): 2.7 min (32 atoms, 9 k-points) and 23 min (48 atoms, 12 k-points) on 16 vCPUs (AMD EPYC).", "Together these used 21 vCPU-hours.", "These runs were for 5 cuts of its faces together."]}}